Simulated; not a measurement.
{"formula": "Hf2Pd3", "space_group": "C2/m", "property": "relaxed structure and formation energy", "method": {"name": "r²SCAN", "program": "dft", "known_error": "On alloys and other crystals with few anions or none in our tests, it missed measured formation enthalpies by 0.05 eV per atom and volumes by 1.5% on average. Its competing phases and elements may have used any of our builds. Put on one zero, their energies agreed within 0.13 meV per atom in nine of ten, but about one magnetic run in fifty ended in another state."}, "notes": ["The values with spin–orbit coupling rest on a further run, with no atom moved. All the others leave it out.", "The hull is built from a list of measured and predicted phases of these elements, in the same method. Most of those were relaxed by a learned potential and then loosely by DFT, which in a few left the potential's cell as it was.", "In our tests the cohesive energies of 22 transition metals missed by 0.4 eV per atom on average, and a compound carries its elements' errors in proportion.", "The states at the Fermi level are averaged over about 0.1 eV.", "A label such as Pd1 counts that element's sites, in the structure's order.", "The formation energy is relative to hcp Hf and fcc Pd (ferromagnetic in r²SCAN, unlike the real metal; the moments lower that metal by about 10 meV per Pd atom)."], "values": {"formation_energy_eV_per_atom": -0.695, "energy_above_hull_meV_per_atom": 79, "cohesive_energy_eV_per_atom": 5.7, "band_gap_eV": 0.0, "states_at_fermi_level_per_eV_per_atom": 0.44, "unenhanced_sommerfeld_coefficient_mJ_per_K2_per_mol_of_atoms": 1.03, "density_g_per_cm3": 12.87, "volume_Å3_per_atom": 17.45, "magnetic_order": "none", "formation_energy_with_spin_orbit_eV_per_atom": -0.697, "band_gap_with_spin_orbit_eV": 0.0, "states_at_fermi_level_with_spin_orbit_per_eV_per_atom": 0.44, "dimensions_of_bonding": 3, "is_polar": false, "nearest_neighbours_Å": {"Hf–Pd": 2.76}, "neighbours": {"Hf": "8 Pd at 2.76 to 3.07 Å and 5 Hf (2 at 3.20, 1 at 3.28 and 2 at 3.48 Å)", "Pd1": "6 Hf (4 at 2.77 and 2 at 3.07 Å) and 4 Pd at 2.88 Å", "Pd2": "5 Hf (2 at 2.76, 1 at 2.78 and 2 at 2.81 Å) and 5 Pd (1 at 2.84, 2 at 2.88 and 2 at 2.93 Å)"}, "lowest_mixture_of_other_formulas": [{"formula": "Hf3Pd5", "space_group": "P4/mmm", "share_of_atoms": 0.8, "formation_energy_eV_per_atom": -0.797, "structure_is_by_analogy": true}, {"formula": "HfPd", "space_group": "Cmcm", "share_of_atoms": 0.2, "formation_energy_eV_per_atom": -0.684, "structure_is_from": "the Materials Project"}], "energy_above_that_mixture_meV_per_atom": 79}, "structure": {"cell": {"a": 9.15, "b": 3.483, "c": 6.954, "beta": 128.06}, "sites": [["Hf", "4i", 0.2008, 0, 0.7742], ["Pd", "2a", 0, 0, 0], ["Pd", "4i", 0.4124, 0, 0.6119]], "relaxed_in": "r²SCAN", "before_relaxation": {"source": "a calculated one from the Alexandria database", "space_group": "C2/m", "cell": {"a": 9.213, "b": 3.57, "c": 6.954, "beta": 129.21}, "sites": [["Hf", "4i", 0.2031, 0, 0.7765], ["Pd", "2a", 0, 0, 0], ["Pd", "4i", 0.4129, 0, 0.6112]]}}, "notes_on_the_results": {"notes": ["DFT reaches this structure both by itself and after a learned potential has taken the relaxation's first steps. No distortion of lower symmetry was looked for, except any that an order of spins or orbitals brings, so the crystal may be unstable against one.", "Another structure of this formula, one built by analogy with a form of Ti₂Pd₃, in space group Cmcm, lies 78 meV per atom below the crystal. That structure has a formation energy of −0.774 eV per atom and 17.4 Å³ per atom, and is listed with 10 atoms in its primitive cell. On its own mesh of k-points, that structure's gap is zero in r²SCAN.", "No lower state came from starting with parallel or opposed spins."]}, "run_times": {"relaxation_and_ground_state": ["The learned potential PET-MAD, first guess at the structure, which DFT may not use (5 atoms): 13 s on 4 vCPUs (AMD EPYC).", "r²SCAN single point, 9 runs (5 atoms): from 12 s (108 k-points, spin-polarised) to 36 s (1,029 k-points) on 4 vCPUs (Intel Xeon), summing to 3.1 min.", "r²SCAN single point, 4 runs (10 atoms, 192 k-points, spin-polarised, light settings): 9 to 27 s each on 16 vCPUs (Intel Xeon), summing to 67 s.", "r²SCAN relaxation, 3 runs (5 atoms): from 17 s (1,029 k-points, 7 steps) to 41 s (500 k-points, 13 steps) on 16 vCPUs (Intel Xeon), summing to 76 s.", "r²SCAN relaxation (5 atoms, 180 k-points, 4 steps): 14 s on 4 vCPUs (Intel Xeon).", "r²SCAN single point with band energies (5 atoms, 576 k-points, bands at 672 k-points): 14 s on 16 vCPUs (Intel Xeon).", "r²SCAN single point with density of states (5 atoms, 240 k-points, 1,920-point k-mesh for the density of states): 7 s on 16 vCPUs (Intel Xeon).", "r²SCAN+SOC single point with density of states (5 atoms, 240 k-points, 1,920-point k-mesh for the density of states): 42 s on 16 vCPUs (Intel Xeon).", "Together these used 69 vCPU-minutes."]}}